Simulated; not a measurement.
{"step": "W(C2H5)F* → W(C2H5)* + F*", "face": "W(110)", "about": "Part of a network of reactions for the thermal atomic layer deposition of W on itself. The slab was cut from the crystal at rev-vdW-DF2's lattice (a = 3.172 Å), and is 6.7 Å thick, with its lowest 50% of atoms held. In rev-vdW-DF2's tests of this slab with Cl, CO and an adatom, a finer k-mesh than the energies' moved an energy of adsorption by up to 0.04 eV (2.1%), a wider cell (where the site was the same) by 0.010 eV (0.5%), and more held layers by 0.02 eV (0.8%), where the percentages are of those energies' mean size.", "method": "Plane-wave PAW DFT in our DFT code. rev-vdW-DF2 made the structures and vibrations, from starts that learned potentials proposed, and r²SCAN+rVV10, optB88-vdW and RPBE are single points on those structures. optB88-vdW is close kin to rev-vdW-DF2, so their agreement shows little, and RPBE has no dispersion, so it binds large fragments too weakly. A star marks what is adsorbed. Each fragment is alone in its cell on a clean face, where a film that grows is crowded and rough. Energies are electronic, with no zero-point energy unless they say so. The slab is W64, with its lowest 32 atoms held, in a cell of 1.14 nm² by 25 Å, with a dipole correction. Its k-mesh is 3×3 for structures and 3×3 for energies, which are extrapolated from a Gaussian smearing of 0.2 eV. Each energy had a search for lower electronic states. rev-vdW-DF2's also tested for a magnet, and the other methods have spin only where it found one. Wavenumbers are with the slab held still, so by the reduced mass the stretch of a bond to one of its atoms is too low, by up to about half where that atom is much the lighter. Reactants and products are each at their lowest found, and apart, from runs that aren't among those timed here. Atoms count as bonded within 1.22 times the sum of their covalent radii plus 0.1 Å, and hollows of different stacking aren't told apart.", "search": "The learned potential PET-MAD began 18 scans and 40 guesses with the bonds half made, and refined the lowest, which it also tried at 24 other places. Another learned potential climbed from 32 copies of the lowest tops. DFT tried 4 of the lowest paths, and a lower one may exist. Moves between sites and conformers are taken to be faster than the step. One calculator jumped between all these structures, which is the likely cause of any warning on its trajectory's energy.", "known_errors": ["Against 15 barriers of small molecules on Ru, Rh, Ir and NiAl, derived from measurements (three are those of functionals that match molecular beams, one of them RPBE), the mean absolute error was 0.41 eV (46% of the mean size) in rev-vdW-DF2, 0.50 (55%) in r²SCAN+rVV10, 0.35 (39%) in optB88-vdW and 0.16 (18%) in RPBE. On average rev-vdW-DF2 put the 7 from the gas 0.56 eV (77%) too low, the 5 splittings on the surface 0.29 eV (31%) too low and the 3 recombinations 0.28 eV (22%) too high. In rev-vdW-DF2, 29 differences between them of over 0.2 eV (0.87 on average) were 58% off, and 86% had the right sign. So rev-vdW-DF2 missed our pass mark (0.2 eV and 25%, with differences under 50% off and 85% right in sign). RPBE met it. Trends between faces are barely tested. No measured case had a halogen, a precursor or a large ligand, or was on Mo or a silicide.", "In all 26 whole reactions that were checked against tabulated enthalpies (of metal halides, carbonyls and RuO₄), all four methods put the way from the gaseous precursor to the film too far uphill, by a mean 1.6 to 1.9 eV a molecule (47% to 57% of the mean size). Their spread doesn't show this error, and how it's shared among the steps is unknown.", "A random 162 steps were searched again on PET-MAD alone, about three times as hard and from another seed. In rev-vdW-DF2 its top was over 0.1 eV lower (about 14% of a typical barrier) in 24, and that much higher in 11. Only 10 of the lower ones were converged saddles that lead to the products, and those were at most 0.5 eV lower.", "As a test of the program alone, VASP made r²SCAN+rVV10 single points on the same structures for 1099 steps of smaller fragments without spin. Its barriers differed from our DFT code's by a mean 0.004 eV (0.6% of their mean size), and by at most 0.03."], "outcome": "The top is a saddle that was converged on DFT's forces, with a negative curvature along its mode. DFT relaxations from its two sides gave the structures before and after it. Those could stop at 0.05 eV/Å, so either may be a shelf and no true minimum.", "top_above_the_reactants_eV": {"rev-vdW-DF2": 1.08, "r²SCAN+rVV10": 1.14, "optB88-vdW": 1.08, "RPBE": 1.24, "range": "0.16 eV, 14% of their mean size (0.06 eV without RPBE)"}, "reaction_energy_eV": {"rev-vdW-DF2": 0.82, "r²SCAN+rVV10": 0.85, "optB88-vdW": 0.83, "RPBE": 1.02, "range": "0.20 eV, 23% of their mean size (0.03 eV without RPBE)", "signs": "agree"}, "rates": {"about": "By transition-state theory, at kT/h over the highest in free energy of the top and the two sides, with no tunnelling, diffusion or count of equivalent paths. Where two fragments meet, a constant is per site, and is to be multiplied by both coverages. The adsorbate's atoms vibrate harmonically on a rigid slab, with imaginary modes and those under 50 cm⁻¹ raised to that, which understates the entropy of what is loosely bound.", "°C": [200, 300, 400], "forward": {"rev-vdW-DF2_zero_point_change_to_the_top_eV": -0.02, "rev-vdW-DF2_prefactor_over_the_top_at_300_°C_per_s": "2.9e+12", "log10_rate_constant_per_s": {"rev-vdW-DF2": [1.2, 3.2, 4.6], "r²SCAN+rVV10": [0.5, 2.6, 4.1], "optB88-vdW": [1.2, 3.2, 4.6], "RPBE": [-0.5, 1.7, 3.4], "range": [1.7, 1.5, 1.2], "range_without_RPBE": [0.7, 0.6, 0.5]}}, "backward": {"rev-vdW-DF2_zero_point_change_to_the_top_eV": -0.01, "rev-vdW-DF2_prefactor_over_the_top_at_300_°C_per_s": "5.8e+12", "log10_rate_constant_per_s": {"rev-vdW-DF2": [10.1, 10.6, 10.9], "r²SCAN+rVV10": [9.7, 10.2, 10.6], "optB88-vdW": [10.2, 10.7, 11.0], "RPBE": [10.5, 10.9, 11.2], "range": [0.8, 0.7, 0.6], "range_without_RPBE": [0.5, 0.5, 0.4]}}}, "in_rev-vdW-DF2": {"apart": {"W(C2H5)F*": "W to 4 W; C to 1 W; H to 1 W", "W(C2H5)*": "W to 4 W; C to 1 W; H to 1 W", "F*": "F to 2 W"}, "along_the_path": {"before": {"eV_against_the_top_on_the_structures_mesh": -1.04, "parting_W1–F9_Å": 2.0, "bonded": "W to 4 W; C to 1 W; H to 1 W; F to 1 W"}, "top": {"eV_against_the_top_on_the_structures_mesh": 0.0, "parting_W1–F9_Å": 3.07, "bonded": "W to 4 W; C to 1 W; H to 1 W; F to 1 W"}, "after": {"eV_against_the_top_on_the_structures_mesh": -0.13, "parting_W1–F9_Å": 3.58, "bonded": "W to 4 W; C to 1 W; H to 1 W; F to 2 W"}}, "at_the_top": {"bonds_to_the_slab_Å": {"W1–W(s)": [2.5, 2.51, 2.88, 2.88], "C2–W(s)": [2.44], "H4–W(s)": [2.09], "F9–W(s)": [2.06]}, "own_bonds_Å": {"W1–C2": 2.12, "C2–H3": 1.11, "C2–H4": 1.15, "C2–C5": 1.53, "C5–H6": 1.1, "C5–H7": 1.1, "C5–H8": 1.12}, "bader_charge_e": -0.86, "bader_charges_e": {"W1": 0.25, "C2": -0.43, "H3": 0.03, "H4": -0.01, "C5": -0.01, "H6": 0.03, "H7": 0.03, "H8": -0.03, "F9": -0.73}, "work_function_eV": {"clean": 5.02, "with_it": 4.21}, "d_band_centre_of_the_bonded_atoms_when_clean_eV": 0.0, "largest_move_of_a_slab_atom_Å": 0.15, "wavenumbers_cm-1": "169i 66 74 85 110 119 164 179 215 291 408 437 576 877 938 962 1115 1188 1321 1351 1393 1419 2400 2786 2869 2940 3003", "structure_Å": "W1 0.00 0.00 1.95; C2 1.63 -1.19 2.58; H3 2.18 -0.39 3.12; H4 2.49 -1.78 2.08; C5 0.86 -2.13 3.51; H6 1.37 -2.24 4.48; H7 0.73 -3.12 3.05; H8 -0.17 -1.76 3.74; F9 -2.20 2.14 1.88; W(s) -0.93 -1.34 0.05; W(s) -1.79 1.24 0.07; W(s) 1.82 -1.32 0.15; W(s) 0.95 1.30 0.02"}}, "run_times": ["a search for a fragment's poses with the learned potential PET-MAD (73 atoms): 483 s on 16 vCPUs (Intel Xeon).", "a search for a step's saddles with the learned potential PET-MAD (73 atoms): 342 s on 16 vCPUs (AMD EPYC).", "rev-vdW-DF2 search for a saddle and its ends in our DFT code, with the learned potential PET-MAD choosing the steps, 2 runs (73 atoms): 1,309 to 2,758 s each on 16 vCPUs (AMD EPYC).", "rev-vdW-DF2 relaxation of a slab in our DFT code (64 atoms): 78 s on 16 vCPUs (Intel Xeon).", "rev-vdW-DF2 single point on a slab in our DFT code, with a search for lower electronic states, 3 runs (64 to 73 atoms): 122 to 603 s each on 16 vCPUs (AMD EPYC, Intel Xeon).", "r²SCAN+rVV10 single point on a slab in our DFT code, with a search for lower electronic states, 2 runs (64 to 73 atoms): 151 to 220 s each on 16 vCPUs (AMD EPYC).", "optB88-vdW single point on a slab in our DFT code, with a search for lower electronic states, 2 runs (64 to 73 atoms): 45 to 63 s each on 16 vCPUs (AMD EPYC, Intel Xeon).", "RPBE single point on a slab in our DFT code, with a search for lower electronic states, 2 runs (64 to 73 atoms): 29 to 57 s each on 16 vCPUs (AMD EPYC).", "searches for saddles and their ends with a learned potential, and not DFT (73 atoms): 26 s on one shared H100.", "rev-vdW-DF2 force constants of an adsorbate by finite differences in our DFT code, 2 runs (73 atoms): 822 to 1,002 s each on 16 vCPUs (AMD EPYC, Intel Xeon)."]}